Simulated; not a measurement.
{"formula": "GdNbO4", "space_group": "C2/c", "property": "thermal expansion", "method": {"name": "the quasi-harmonic approximation to first order (Grüneisen's relation), by finite displacements in r²SCAN", "program": "The DFT code for the forces and stresses, with our own scripts for the phonons and their sums", "known_error": "In our test of r²SCAN on 31 insulators without moments, mostly simple and all bonded in three dimensions, the mean coefficient near 300 K was typically 9% from the measured one, and nine in ten were within 20%, while the seven whose axes were compared, all uniaxial, were typically 1 × 10⁻⁶/K off along an axis and 4 at worst, which a crystal that expands more may exceed."}, "notes": ["The phonons are frozen waves at 4 special wavevectors, in supercells of up to 24 atoms, with the crystal pulled and pushed by up to 0.8%.", "The modes and the stiffness are kept as at 0 K, so above 300 K a real crystal's coefficient usually rises further than these do.", "The listed modes are at the volume of 0 K, and their Grüneisen parameters are for pressure from all sides. A single mode's is less sure than a group's, above all at a low frequency.", "Left out are defects, melting and other changes of phase, and any anharmonicity beyond the modes' shift with strain.", "The spins are held in their order of 0 K at every temperature, so the change of volume as that order is lost, as in Invar, is left out too, as is their heat capacity.", "Heat's excitation of an ion's low-lying d or f levels isn't calculated, so where such levels are unequally filled the axes can be far off.", "A mean coefficient is over the directions, and at one temperature unless a range is named. The bulk moduli are Reuss's bound. Those at 0 and 300 K are the static lattice's at those temperatures' volumes, so they have only the softening that comes from swelling. The modes are grouped by frequency, and their Grüneisen parameters are weighted by heat capacity. Those, the thermal pressures and any compliances are at the volume of 0 K with zero-point motion, and the mean coefficient is the thermal pressure over three times the modulus there.", "Wavevectors q are in the reciprocal axes of the conventional cell. After ≡ comes the shortest equivalent one.", "The remaining notes are on the crystal's structure and ground state.", "In a wide-gap oxide of Ti, V, Nb, Ta, Mo or W, the gap in r²SCAN is typically 0 to 15% below the measured edge of absorption, by our tests.", "r²SCAN can choose the wrong magnetic order, or give one to a crystal that really has none."], "caution": "Some of these results are doubtful; see the notes after them.", "structure": {"cell": {"a": 7.151, "b": 11.119, "c": 5.127, "beta": 131.61}, "sites": [["Gd", "4e", 0, 0.1286, 0.25], ["Nb", "4e", 0, 0.6071, 0.25], ["O", "8f", 0.1571, 0.2909, 0.6612], ["O", "8f", 0.2444, 0.4674, 0.1969]], "relaxed_in": "r²SCAN", "starting_structure": "a calculated one from the Materials Project"}, "values": {"mean_linear_expansion_at_300_K_1e-6_per_K": 10.9, "expansion_by_axis_at_300_K_1e-6_per_K": {"a": 37, "b": 13.0, "c": 21}, "principal_expansions_at_300_K_1e-6_per_K": [-21, 13.0, 40], "mean_linear_expansion_by_temperature_1e-6_per_K": {"100 K": 6.2, "200 K": 9.6, "300 K": 10.9, "400 K": 11.6, "500 K": 11.9, "700 K": null, "1000 K": null, "1300 K": null}, "mean_linear_expansion_from_300_to_1000_K_1e-6_per_K": null, "fully_quasi_harmonic_expansion_at_300_K_1e-6_per_K": null, "mean_gruneisen_parameter_at_300_K": 1.75, "mean_frequency_by_third_of_the_modes_cm-1": {"lowest": 135, "middle": 307, "highest": 616}, "gruneisen_parameter_by_third_of_the_modes": {"lowest": 2.5, "middle": 1.5, "highest": 0.8}, "part_of_mean_expansion_by_third_of_the_modes_1e-6_per_K": {"lowest": 6.4, "middle": 3.4, "highest": 1.1}, "thermal_pressure_at_300_K_MPa_per_K": 4.4, "zero_point_swelling_percent_of_volume": 0.65, "volume_at_300_K_Å3_per_atom": 12.86, "density_at_300_K_g_per_cm3": 6.76, "static_bulk_modulus_GPa": 140, "bulk_modulus_at_0_K_GPa": null, "bulk_modulus_at_300_K_GPa": null, "heat_capacity_at_constant_pressure_at_300_K_J_per_K_mol_atoms": 19.5, "specific_heat_at_300_K_J_per_g_K": 0.373, "calculated_wavevectors": [{"at": "q = (1, 0, 0) ≡ (0, 1, 0)", "percent_of_zone": 25.0, "modes_as_cm-1_and_gruneisen_parameter": [[62, 6.6], [70, 3.0], [84, 2.5], [94, 1.5], [114, 2.6], [117, 5.3], [133, 2.1], [135, 5.4], [145, 1.8], [149, 1.3], [166, 1.4], [184, 1.68], [185, 3.81], [218, 1.35], [248, 0.9], [250, 1.79], [268, 2.17], [296, 1.71], [314, -0.05], [321, 0.99], [387, 1.65], [397, 1.25], [408, 1.44], [411, 0.95], [411, 1.29], [419, 1.82], [457, 1.55], [495, 1.39], [585, -0.09], [642, 0.6], [664, 0.43], [683, 0.54], [705, 0.04], [725, 0.14], [804, 0.53], [818, 0.56]]}, {"at": "q = (1/2, 1/2, 0)", "percent_of_zone": 25.0, "modes_as_cm-1_and_gruneisen_parameter": [[62, 6.2], [100, 1.7], [101, 1.9], [114, 1.0], [120, 1.3], [141, 2.5], [149, 3.9], [154, 3.4], [165, 1.9], [169, 2.4], [170, 2.08], [198, 2.36], [202, 2.24], [210, 0.89], [228, 0.9], [245, 2.64], [274, 1.22], [299, 1.28], [310, 1.6], [345, 0.99], [360, 1.22], [361, 1.44], [388, 1.94], [419, 0.73], [421, 1.72], [426, 1.34], [460, 1.24], [471, 1.37], [607, 0.39], [632, 0.43], [632, 0.4], [650, 0.13], [714, 0.43], [777, 0.14], [802, 0.4], [805, 0.49]]}, {"at": "q = (1/2, 1/2, 1/2)", "percent_of_zone": 25.0, "modes_as_cm-1_and_gruneisen_parameter": [[71, 3.5], [90, 2.4], [104, 2.9], [112, 1.6], [128, 1.9], [132, 1.8], [151, 1.6], [155, 2.1], [171, 3.1], [175, 1.87], [189, 2.94], [198, 1.73], [213, 1.95], [222, 2.45], [238, 0.57], [252, 1.86], [297, 1.91], [312, 1.91], [317, 1.42], [323, 1.46], [360, 0.9], [366, 0.94], [380, 1.3], [421, 1.17], [424, 1.42], [432, 1.59], [450, 1.61], [465, 1.46], [604, 0.2], [613, 0.29], [648, 0.24], [650, 0.46], [689, 0.19], [786, 0.35], [794, 0.35], [830, 0.52]]}, {"at": "q = (1, 0, 1/2)", "percent_of_zone": 25.0, "modes_as_cm-1_and_gruneisen_parameter": [[92, 1.6], [92, 1.6], [99, 1.8], [99, 1.8], [121, 1.8], [121, 1.8], [148, 2.0], [148, 2.0], [191, 2.24], [191, 2.24], [205, 2.94], [205, 2.94], [213, 2.17], [213, 2.17], [233, 0.85], [233, 0.85], [317, 2.15], [317, 2.15], [329, 1.62], [329, 1.62], [355, 1.19], [355, 1.19], [397, 1.03], [397, 1.03], [429, 1.69], [429, 1.69], [458, 1.35], [458, 1.35], [616, 0.12], [616, 0.12], [644, 0.33], [644, 0.33], [730, 0.33], [730, 0.33], [806, 0.41], [806, 0.41]]}]}, "measured": ["Measured: bulk modulus 164 GPa (powder, high-pressure X-ray diffraction)."], "ground_state": {"method": "r²SCAN", "program": "dft", "energy_above_hull_meV_per_atom": 0, "magnetic_order": "antiferromagnetic"}, "notes_on_the_results": {"notes": ["As a check, a set that samples the zone more coarsely (3 special wavevectors, in supercells of up to 24 atoms) gives a mean coefficient of 10.3 × 10⁻⁶/K and a mean Grüneisen parameter of 1.66, both at 300 K. In one direction the two sets' coefficients differ by up to 6.0 × 10⁻⁶/K. Both sets were chosen from the lattice alone, since none of the learned potentials could guide the choice.", "By 700 K its length in one direction has changed by over 1.7%, beyond which this first-order theory isn't trusted. At face value, and if the crystal stays solid, its mean coefficients in 10⁻⁶/K are 12.2 at 700 K, 12.4 at 1000 K, 12.4 at 1300 K and an average of 12.0 from 300 to 1000 K, none of which is counted as a result.", "The full quasi-harmonic approximation, which lets the crystal soften as it swells, runs away by 300 K. So the first-order values are less sure than usual, above all along an axis. Here the full approximation takes each frequency as a straight line in the strain. In our test on seven cubic crystals, a fifth to a third of its rise over the first-order value came from that simplification.", "In the coarser set of wavevectors, the Grüneisen parameters of the groups of modes differ by up to 0.23, and their mean frequencies by up to 4%.", "Modes with a negative Grüneisen parameter cancel under 1% of what the rest adds to the mean coefficient. In the coarser set that share is 0%.", "In so low a symmetry the expansion's principal directions needn't be the cell's axes. That of the lowest coefficient lies at 76° to a, 90° to b and 56° to c, and that of the highest at 14° to a, 90° to b and 34° to c. At the rate that holds at 300 K, β changes by +2.47° for each 1000 K.", "The bulk modulus changes far more steeply with the volume than a crystal's usually does. So only the static one is counted as a result, and the coefficients, which are divided by that at 0 K, are less sure.", "In DFT the crystal has no imaginary mode at the wavevectors that were calculated for these numbers, at the volume that it has at rest. But in the learned potential PET-OMat, which relaxes the structure in place of DFT, the crystal has an imaginary mode of 53i cm⁻¹ at rest or under a slight strain. None of the distortions that DFT tried, which a separate search in learned potentials chose and which were frozen in with nothing relaxed, lowers its energy by as much as 0.3 meV per atom. If it has a very soft mode after all, so few wavevectors miss what that adds.", "A separate calculation of its harmonic spectrum, by frozen waves, found no imaginary mode at its own wavevectors."]}, "run_times": {"this_property": ["The learned potential PET-OMat, relaxation, and quasi-harmonic phonons in supercells (12-atom unit cell): 2.1 min on 4 vCPUs (Intel Xeon).", "The learned potential PET-OMat, search for soft phonons and shears in small supercells, with nothing relaxed (12-atom unit cell, 6 irreducible q-points): 29 s on 4 vCPUs (Intel Xeon).", "The learned potential PET-MAD, search for soft phonons and shears in small supercells, with nothing relaxed (12-atom unit cell, 6 irreducible q-points): 38 s on 4 vCPUs (Intel Xeon).", "r²SCAN single point, 516 runs (spin-polarised): from 13 s (24 atoms, 36 k-points) to 39 s (24 atoms, 128 k-points) on 16 vCPUs, summing to 3.2 h.", "r²SCAN single point, 48 runs (12 atoms, 144 k-points, spin-polarised): 28 to 57 s each on 4 vCPUs (AMD EPYC), summing to 33 min.", "Together these used 53 vCPU-hours."]}}